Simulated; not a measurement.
{"material": "amorphous Ge₀.₇B₀.₃O₁.₁₃N₀.₄₈ on 4H-SiC", "family": "amorphous insulators on GaN and silicon carbide", "design": {"channel": "4H-SiC", "host": "Ge", "guest": "B", "share": 0.3, "nitrogen": 0.3}, "what": "one periodic stack of amorphous Ge₀.₇B₀.₃O₁.₁₃N₀.₄₈ and 4H-SiC(0001), with two interfaces", "formula": "B14C120Ge33H24N26O60Si120", "method": "Quenched from the melt with the learned potential PET-MAD, and partly relaxed in r²SCAN with the channel's inner planes held. The barriers use this stack's line-up, HSE06 edges for the channel, and dielectric-dependent PBE0 edges for the vibrating glass. The channel is two mirrored halves, whose backs are capped with hydrogen and face each other across a gap.", "check_against_measurements": {"summary": "Barriers for holes were compared with 18 photoemission values from three groups, mostly of simple oxides on GaN. A change of insulator within one group's values was 0.63 eV off, against 1.03 eV for predicting no change, but among the metal oxides alone it was hardly better than predicting no change. Barriers for electrons failed the same check (1.6 eV off, no better than no change), and oxynitrides, the interface's own dipole and the other properties are unchecked.", "properties": {"barrier for holes": {"bar": "missed, with an error in a change of 0.63 eV, where 0.5 was allowed and predicting no change gives 1.03", "least_change_taken_as_resolved": "0.65 eV"}}, "failed": {"barrier for electrons": "an error in a change of 1.63 eV, against a bar of 0.50 and 1.60 for predicting no change"}}, "known_limit": "Against 12 measured cases on GaN and SiC, ten of this method's conduction edges were within about 0.8 eV, as often high as low. MgO's was about 3 eV too low, and that of an oxide of Al and Ti 1.5 eV too high. So a change in the barrier for electrons between insulators was no better than predicting none.", "caveats": ["By our own rule, a cell is partly crystallised if its cations' strongest Bragg peak is over half a perfect crystal's. Glassy ones have 0.15 to 0.4 of it, and some lie between.", "The hybrid's gaps of these glasses can miss those of real films by about 2 eV either way. Silica's is 9.9 eV against a measured 8.9 (Afanas'ev and Stesmans, 2000), and MgO's barriers on GaN are 2.3 eV for holes and 0.1 for electrons, against a measured 1.2 and 2.8 (Supardan and colleagues, 2019)."], "quench_ps": 13.8, "partly_crystallised": false, "strongest_bragg_peak_of_the_cations": 0.211, "barriers_ev": {"electrons": -0.046, "holes": 2.23}, "r2scan_gap_at_one_k_point_ev": 1.234, "largest_force_left_ev_angstrom": 0.105, "structure_from_learned_potential": {"lattice_angstrom": [[9.228, 5.328, 0.0], [-9.228, 5.328, 0.0], [0.0, 0.0, 47.181]], "sites_fractional": [["Si", 0.9982, 0.5048, 0.5816], ["Si", 0.1729, 0.8368, 0.58], ["Si", 0.0057, 0.9994, 0.5801], ["Si", 0.1615, 0.3334, 0.5802], ["Si", 0.3357, 0.6686, 0.5817], ["Si", 0.3379, 0.1717, 0.5798], ["Si", 0.504, 0.4966, 0.5826], ["Si", 0.6757, 0.839, 0.582], ["Si", 0.5094, 0.0066, 0.5824], ["Si", 0.6698, 0.3337, 0.5785], ["Si", 0.8395, 0.6659, 0.5803], ["Si", 0.8382, 0.1747, 0.5792], ["C", 0.1687, 0.6678, 0.5681], ["C", 0.3403, 0.0038, 0.5678], ["C", 0.1685, 0.1683, 0.5671], ["C", 0.3364, 0.5003, 0.5691], ["C", 0.5054, 0.8362, 0.5688], ["C", 0.5033, 0.3351, 0.5666], ["C", 0.6705, 0.6682, 0.5694], ["C", 0.8396, 0.0044, 0.5681], ["C", 0.6694, 0.1674, 0.5663], ["C", 0.8347, 0.5011, 0.5663], ["C", 0.0038, 0.8332, 0.5666], ["C", 0.0008, 0.3406, 0.5663], ["Si", 0.1668, 0.6664, 0.5278], ["Si", 0.335, 0.0006, 0.5277], ["Si", 0.1667, 0.1668, 0.5273], ["Si", 0.3342, 0.5002, 0.5283], ["Si", 0.5009, 0.834, 0.5282], ["Si", 0.5001, 0.3337, 0.5271], ["Si", 0.6668, 0.6667, 0.5283], ["Si", 0.8343, 0.0006, 0.5276], ["Si", 0.6665, 0.1661, 0.5269], ["Si", 0.8339, 0.5002, 0.5269], ["Si", 0.0006, 0.8331, 0.5271], ["Si", 1.0, 0.3351, 0.527], ["C", 0.1667, 0.5, 0.5142], ["C", 0.3333, 0.8333, 0.5142], ["C", 0.1667, 1.0, 0.5142], ["C", 0.3333, 0.3333, 0.5142], ["C", 0.5, 0.6667, 0.5142], ["C", 0.5, 0.1667, 0.5142], ["C", 0.6667, 0.5, 0.5142], ["C", 0.8333, 0.8333, 0.5142], ["C", 0.6667, 1.0, 0.5142], ["C", 0.8333, 0.3333, 0.5142], ["C", 0.0, 0.6667, 0.5142], ["C", 0.0, 0.1667, 0.5142], ["Si", 0.1667, 0.5, 0.4741], ["Si", 0.3333, 0.8333, 0.4741], ["Si", 0.1667, 1.0, 0.4741], ["Si", 0.3333, 0.3333, 0.4741], ["Si", 0.5, 0.6667, 0.4741], ["Si", 0.5, 0.1667, 0.4741], ["Si", 0.6667, 0.5, 0.4741], ["Si", 0.8333, 0.8333, 0.4741], ["Si", 0.6667, 1.0, 0.4741], ["Si", 0.8333, 0.3333, 0.4741], ["Si", 0.0, 0.6667, 0.4741], ["Si", 0.0, 0.1667, 0.4741], ["C", 0.1667, 0.6667, 0.4607], ["C", 0.3333, 0.0, 0.4607], ["C", 0.1667, 0.1667, 0.4607], ["C", 0.3333, 0.5, 0.4607], ["C", 0.5, 0.8333, 0.4607], ["C", 0.5, 0.3333, 0.4607], ["C", 0.6667, 0.6667, 0.4607], ["C", 0.8333, 0.0, 0.4607], ["C", 0.6667, 0.1667, 0.4607], ["C", 0.8333, 0.5, 0.4607], ["C", 0.0, 0.8333, 0.4607], ["C", 0.0, 0.3333, 0.4607], ["Si", 0.1667, 0.6667, 0.4207], ["Si", 0.3333, 0.0, 0.4207], ["Si", 0.1667, 0.1667, 0.4207], ["Si", 0.3333, 0.5, 0.4207], ["Si", 0.5, 0.8333, 0.4207], ["Si", 0.5, 0.3333, 0.4207], ["Si", 0.6667, 0.6667, 0.4207], ["Si", 0.8333, 0.0, 0.4207], ["Si", 0.6667, 0.1667, 0.4207], ["Si", 0.8333, 0.5, 0.4207], ["Si", 0.0, 0.8333, 0.4207], ["Si", 0.0, 0.3333, 0.4207], ["C", 1.0, 0.5, 0.4075], ["C", 0.1667, 0.8333, 0.4075], ["C", 0.0, 0.0, 0.4075], ["C", 0.1667, 0.3333, 0.4075], ["C", 0.3333, 0.6667, 0.4075], ["C", 0.3333, 0.1667, 0.4075], ["C", 0.5, 0.5, 0.4075], ["C", 0.6667, 0.8333, 0.4075], ["C", 0.5, 1.0, 0.4075], ["C", 0.6667, 0.3333, 0.4075], ["C", 0.8333, 0.6667, 0.4075], ["C", 0.8333, 0.1667, 0.4075], ["Si", 1.0, 0.5, 0.3674], ["Si", 0.1667, 0.8333, 0.3674], ["Si", 0.0, 0.0, 0.3674], ["Si", 0.1667, 0.3333, 0.3674], ["Si", 0.3333, 0.6667, 0.3674], ["Si", 0.3333, 0.1667, 0.3674], ["Si", 0.5, 0.5, 0.3674], ["Si", 0.6667, 0.8333, 0.3674], ["Si", 0.5, 1.0, 0.3674], ["Si", 0.6667, 0.3333, 0.3674], ["Si", 0.8333, 0.6667, 0.3674], ["Si", 0.8333, 0.1667, 0.3674], ["C", 0.1667, 0.6667, 0.354], ["C", 0.3333, 0.0, 0.354], ["C", 0.1667, 0.1667, 0.354], ["C", 0.3333, 0.5, 0.354], ["C", 0.5, 0.8333, 0.354], ["C", 0.5, 0.3333, 0.354], ["C", 0.6667, 0.6667, 0.354], ["C", 0.8333, 0.0, 0.354], ["C", 0.6667, 0.1667, 0.354], ["C", 0.8333, 0.5, 0.354], ["C", 0.0, 0.8333, 0.354], ["C", 0.0, 0.3333, 0.354], ["H", 0.1667, 0.6667, 0.3313], ["H", 0.3333, 0.0, 0.3313], ["H", 0.1667, 0.1667, 0.3313], ["H", 0.3333, 0.5, 0.3313], ["H", 0.5, 0.8333, 0.3313], ["H", 0.5, 0.3333, 0.3313], ["H", 0.6667, 0.6667, 0.3313], ["H", 0.8333, 0.0, 0.3313], ["H", 0.6667, 0.1667, 0.3313], ["H", 0.8333, 0.5, 0.3313], ["H", 0.0, 0.8333, 0.3313], ["H", 0.0, 0.3333, 0.3313], ["Si", 0.9992, 0.5006, 0.001], ["Si", 0.1631, 0.8352, 0.9996], ["Si", 0.9978, 0.0083, 0.9979], ["Si", 0.17, 0.3365, 0.0002], ["Si", 0.3273, 0.6688, 0.0015], ["Si", 0.3291, 0.1661, 0.0002], ["Si", 0.501, 0.5034, 0.0004], ["Si", 0.6553, 0.8282, 0.9992], ["Si", 0.4934, 0.0002, 0.9989], ["Si", 0.6677, 0.3353, 0.9994], ["Si", 0.833, 0.6659, 0.9989], ["Si", 0.8317, 0.1655, 0.0005], ["C", 0.1617, 0.6686, 0.0142], ["C", 0.33, 0.0016, 0.0134], ["C", 0.1652, 0.1679, 0.0136], ["C", 0.334, 0.5034, 0.0137], ["C", 0.496, 0.8362, 0.0139], ["C", 0.4985, 0.3337, 0.012], ["C", 0.6676, 0.668, 0.013], ["C", 0.8275, 0.9962, 0.0125], ["C", 0.6641, 0.1671, 0.0123], ["C", 0.8319, 0.5006, 0.014], ["C", 0.9968, 0.8375, 0.0116], ["C", 0.0004, 0.3334, 0.0132], ["Si", 0.1657, 0.6673, 0.0537], ["Si", 0.3328, 0.0001, 0.0533], ["Si", 0.1661, 0.1663, 0.0533], ["Si", 0.3336, 0.5006, 0.0535], ["Si", 0.4997, 0.8343, 0.0534], ["Si", 0.4998, 0.3334, 0.0529], ["Si", 0.6673, 0.6673, 0.0531], ["Si", 0.8322, 0.9986, 0.0528], ["Si", 0.666, 0.1665, 0.0529], ["Si", 0.833, 0.5002, 0.0535], ["Si", 0.9992, 0.8343, 0.0525], ["Si", 0.0002, 0.3333, 0.0533], ["C", 0.1667, 0.5, 0.0666], ["C", 0.3333, 0.8333, 0.0666], ["C", 0.1667, 1.0, 0.0666], ["C", 0.3333, 0.3333, 0.0666], ["C", 0.5, 0.6667, 0.0666], ["C", 0.5, 0.1667, 0.0666], ["C", 0.6667, 0.5, 0.0666], ["C", 0.8333, 0.8333, 0.0666], ["C", 0.6667, 1.0, 0.0666], ["C", 0.8333, 0.3333, 0.0666], ["C", 0.0, 0.6667, 0.0666], ["C", 0.0, 0.1667, 0.0666], ["Si", 0.1667, 0.5, 0.1067], ["Si", 0.3333, 0.8333, 0.1067], ["Si", 0.1667, 1.0, 0.1067], ["Si", 0.3333, 0.3333, 0.1067], ["Si", 0.5, 0.6667, 0.1067], ["Si", 0.5, 0.1667, 0.1067], ["Si", 0.6667, 0.5, 0.1067], ["Si", 0.8333, 0.8333, 0.1067], ["Si", 0.6667, 1.0, 0.1067], ["Si", 0.8333, 0.3333, 0.1067], ["Si", 0.0, 0.6667, 0.1067], ["Si", 0.0, 0.1667, 0.1067], ["C", 0.1667, 0.6667, 0.1201], ["C", 0.3333, 0.0, 0.1201], ["C", 0.1667, 0.1667, 0.1201], ["C", 0.3333, 0.5, 0.1201], ["C", 0.5, 0.8333, 0.1201], ["C", 0.5, 0.3333, 0.1201], ["C", 0.6667, 0.6667, 0.1201], ["C", 0.8333, 0.0, 0.1201], ["C", 0.6667, 0.1667, 0.1201], ["C", 0.8333, 0.5, 0.1201], ["C", 0.0, 0.8333, 0.1201], ["C", 0.0, 0.3333, 0.1201], ["Si", 0.1667, 0.6667, 0.1601], ["Si", 0.3333, 0.0, 0.1601], ["Si", 0.1667, 0.1667, 0.1601], ["Si", 0.3333, 0.5, 0.1601], ["Si", 0.5, 0.8333, 0.1601], ["Si", 0.5, 0.3333, 0.1601], ["Si", 0.6667, 0.6667, 0.1601], ["Si", 0.8333, 0.0, 0.1601], ["Si", 0.6667, 0.1667, 0.1601], ["Si", 0.8333, 0.5, 0.1601], ["Si", 0.0, 0.8333, 0.1601], ["Si", 0.0, 0.3333, 0.1601], ["C", 1.0, 0.5, 0.1733], ["C", 0.1667, 0.8333, 0.1733], ["C", 0.0, 0.0, 0.1733], ["C", 0.1667, 0.3333, 0.1733], ["C", 0.3333, 0.6667, 0.1733], ["C", 0.3333, 0.1667, 0.1733], ["C", 0.5, 0.5, 0.1733], ["C", 0.6667, 0.8333, 0.1733], ["C", 0.5, 1.0, 0.1733], ["C", 0.6667, 0.3333, 0.1733], ["C", 0.8333, 0.6667, 0.1733], ["C", 0.8333, 0.1667, 0.1733], ["Si", 1.0, 0.5, 0.2135], ["Si", 0.1667, 0.8333, 0.2135], ["Si", 0.0, 0.0, 0.2135], ["Si", 0.1667, 0.3333, 0.2135], ["Si", 0.3333, 0.6667, 0.2135], ["Si", 0.3333, 0.1667, 0.2135], ["Si", 0.5, 0.5, 0.2135], ["Si", 0.6667, 0.8333, 0.2135], ["Si", 0.5, 1.0, 0.2135], ["Si", 0.6667, 0.3333, 0.2135], ["Si", 0.8333, 0.6667, 0.2135], ["Si", 0.8333, 0.1667, 0.2135], ["C", 0.1667, 0.6667, 0.2268], ["C", 0.3333, 0.0, 0.2268], ["C", 0.1667, 0.1667, 0.2268], ["C", 0.3333, 0.5, 0.2268], ["C", 0.5, 0.8333, 0.2268], ["C", 0.5, 0.3333, 0.2268], ["C", 0.6667, 0.6667, 0.2268], ["C", 0.8333, 0.0, 0.2268], ["C", 0.6667, 0.1667, 0.2268], ["C", 0.8333, 0.5, 0.2268], ["C", 0.0, 0.8333, 0.2268], ["C", 0.0, 0.3333, 0.2268], ["H", 0.1667, 0.6667, 0.2495], ["H", 0.3333, 0.0, 0.2495], ["H", 0.1667, 0.1667, 0.2495], ["H", 0.3333, 0.5, 0.2495], ["H", 0.5, 0.8333, 0.2495], ["H", 0.5, 0.3333, 0.2495], ["H", 0.6667, 0.6667, 0.2495], ["H", 0.8333, 0.0, 0.2495], ["H", 0.6667, 0.1667, 0.2495], ["H", 0.8333, 0.5, 0.2495], ["H", 0.0, 0.8333, 0.2495], ["H", 0.0, 0.3333, 0.2495], ["N", 0.9831, 0.5108, 0.6191], ["O", 0.2404, 0.7646, 0.8293], ["Ge", 0.6108, 0.3467, 0.8424], ["Ge", 0.7078, 0.8233, 0.7677], ["O", 0.5826, 0.2125, 0.8682], ["O", 0.4947, 0.023, 0.7037], ["O", 0.732, 0.2995, 0.7104], ["O", 0.3655, 0.7871, 0.7278], ["Ge", 0.2996, 0.4795, 0.9076], ["N", 0.8883, 0.3165, 0.8643], ["O", 0.0091, 0.5944, 0.8653], ["O", 0.8241, 0.816, 0.6684], ["B", 0.0364, 0.0604, 0.8558], ["O", 0.1948, 0.0176, 0.9197], ["Ge", 0.7481, 0.9617, 0.8293], ["O", 0.1573, 0.8413, 0.9651], ["N", 0.012, 0.9818, 0.6167], ["O", 0.3101, 0.6696, 0.9675], ["Ge", 0.2743, 0.6334, 0.6528], ["O", 0.9926, 0.4983, 0.9663], ["O", 0.1785, 0.702, 0.6731], ["O", 0.7556, 0.6917, 0.7781], ["O", 0.179, 0.8501, 0.6146], ["O", 0.0033, 0.4093, 0.8184], ["O", 0.724, 0.9979, 0.8742], ["Ge", 0.3399, 0.3292, 0.7013], ["N", 0.9449, 0.2363, 0.7045], ["Ge", 0.1837, 0.1892, 0.9461], ["O", 0.2511, 0.2966, 0.9148], ["O", 0.6027, 0.7012, 0.7056], ["O", 0.5116, 0.5204, 0.9654], ["B", 0.2889, 0.8845, 0.8126], ["O", 0.6834, 0.3481, 0.9645], ["N", 0.6096, 0.793, 0.9633], ["O", 0.514, 0.4749, 0.6169], ["O", 0.7287, 0.0069, 0.6811], ["N", 0.3277, 0.8851, 0.7826], ["O", 0.3435, 0.8432, 0.919], ["Ge", 0.4476, 0.8111, 0.9462], ["Ge", 0.5562, 0.2151, 0.6976], ["N", 0.2968, 0.4759, 0.7123], ["B", 0.1178, 0.9638, 0.8941], ["O", 0.9368, 0.0441, 0.8356], ["O", 0.4651, 0.2871, 0.7168], ["B", 0.5484, 0.6693, 0.9006], ["N", 0.5377, 0.0185, 0.6199], ["Ge", 0.5211, 0.8472, 0.633], ["N", 0.5549, 0.2433, 0.6603], ["Ge", 0.0015, 0.3545, 0.6353], ["O", 0.8572, 0.4711, 0.9143], ["B", 0.0337, 0.6124, 0.679], ["Ge", 0.0133, 0.4513, 0.7824], ["O", 0.3142, 0.1546, 0.9645], ["Ge", 0.3201, 0.4616, 0.7883], ["O", 0.835, 0.6469, 0.9639], ["B", 0.8652, 0.1443, 0.6765], ["O", 0.1825, 0.1446, 0.8495], ["O", 0.1908, 0.3387, 0.966], ["Ge", 0.2228, 0.952, 0.7629], ["Ge", 0.1856, 0.0044, 0.6303], ["O", 0.6674, 0.3264, 0.613], ["O", 0.0901, 0.1573, 0.7528], ["Ge", 0.2781, 0.1635, 0.8182], ["N", 0.8017, 0.9526, 0.7365], ["Ge", 0.441, 0.6541, 0.7234], ["Ge", 0.345, 0.7361, 0.7693], ["Ge", 0.164, 0.9894, 0.6994], ["O", 0.9704, 0.7572, 0.8244], ["B", 0.5342, 0.6456, 0.953], ["N", 0.934, 0.6464, 0.6621], ["O", 0.1261, 0.324, 0.6135], ["Ge", 0.4615, 0.3189, 0.6393], ["B", 0.3788, 0.9231, 0.7179], ["N", 0.0043, 0.9938, 0.8837], ["B", 0.8887, 0.3773, 0.8358], ["O", 0.1583, 0.8837, 0.8779], ["O", 0.9483, 0.57, 0.7748], ["O", 0.8471, 0.0635, 0.9233], ["N", 0.9858, 0.4904, 0.6974], ["N", 0.4698, 0.9854, 0.9626], ["O", 0.4115, 0.5332, 0.8188], ["Ge", 0.9355, 0.1583, 0.7414], ["N", 0.0006, 0.0489, 0.9612], ["O", 0.3904, 0.3781, 0.6662], ["Ge", 0.5371, 0.6007, 0.847], ["O", 0.8571, 0.6548, 0.6147], ["O", 0.6788, 0.0826, 0.8291], ["Ge", 0.9233, 0.7095, 0.7888], ["N", 0.3323, 0.172, 0.6162], ["N", 0.6976, 0.7476, 0.8977], ["N", 0.1614, 0.4409, 0.6599], ["O", 0.0373, 0.8596, 0.7677], ["O", 0.9237, 0.2922, 0.7619], ["O", 0.3389, 0.3651, 0.7597], ["Ge", 0.0965, 0.7611, 0.8499], ["B", 0.9236, 0.6003, 0.6318], ["Ge", 0.6687, 0.1971, 0.6375], ["O", 0.2689, 0.9913, 0.8228], ["O", 0.1372, 0.4834, 0.9053], ["N", 0.6886, 0.8557, 0.6193], ["O", 0.9523, 0.1117, 0.6582], ["B", 0.8556, 0.337, 0.6947], ["O", 0.8398, 0.1976, 0.6139], ["B", 0.9169, 0.7574, 0.6758], ["O", 0.1972, 0.2673, 0.7993], ["Ge", 0.9792, 0.4617, 0.8903], ["Ge", 0.7126, 0.1533, 0.8642], ["N", 0.4557, 0.6407, 0.9268], ["Ge", 0.746, 0.8787, 0.7012], ["Ge", 0.8194, 0.9321, 0.8974], ["O", 0.6431, 0.7751, 0.8333], ["O", 0.4631, 0.2853, 0.8194], ["O", 0.6471, 0.5211, 0.85], ["N", 0.4992, 0.7025, 0.7616], ["Ge", 0.1135, 0.4209, 0.6972], ["O", 0.1746, 0.159, 0.7014], ["O", 0.2728, 0.1255, 0.7769], ["Ge", 0.8426, 0.4949, 0.9503], ["N", 0.3531, 0.6948, 0.6176], ["O", 0.7565, 0.9632, 0.7911], ["O", 0.8359, 0.1552, 0.9661], ["B", 0.8909, 0.0848, 0.9505], ["O", 0.7733, 0.3854, 0.8247], ["Ge", 0.8607, 0.9494, 0.6382], ["B", 0.2173, 0.227, 0.7692], ["N", 0.2127, 0.5474, 0.7757], ["O", 0.9926, 0.8273, 0.7002], ["N", 0.4405, 0.5741, 0.8796], ["O", 0.452, 0.7643, 0.6668], ["N", 0.2637, 0.9519, 0.726], ["N", 0.8354, 0.2639, 0.6635], ["Ge", 0.3008, 0.9519, 0.9418], ["O", 0.2269, 0.993, 0.6653]]}, "structure_after_r2scan": {"lattice_angstrom": [[9.228, 5.328, 0.0], [-9.228, 5.328, 0.0], [0.0, 0.0, 47.181]], "sites_fractional": [["Si", 0.9974, 0.5033, 0.5815], ["Si", 0.1716, 0.8354, 0.5799], ["Si", 0.0044, 0.9976, 0.5802], ["Si", 0.1606, 0.3318, 0.5803], ["Si", 0.3342, 0.6662, 0.5819], ["Si", 0.3361, 0.1702, 0.5799], ["Si", 0.5025, 0.4949, 0.5827], ["Si", 0.6738, 0.8365, 0.5821], ["Si", 0.5072, 0.0044, 0.5824], ["Si", 0.6685, 0.3326, 0.5787], ["Si", 0.8385, 0.6643, 0.5803], ["Si", 0.8369, 0.1733, 0.5794], ["C", 0.168, 0.6666, 0.5682], ["C", 0.339, 0.0026, 0.5678], ["C", 0.1672, 0.1671, 0.5672], ["C", 0.3352, 0.4986, 0.5692], ["C", 0.5038, 0.8343, 0.569], ["C", 0.5022, 0.3337, 0.5668], ["C", 0.6694, 0.6667, 0.5696], ["C", 0.8381, 0.0029, 0.5684], ["C", 0.6682, 0.1662, 0.5666], ["C", 0.8333, 0.4993, 0.5664], ["C", 0.0027, 0.8319, 0.5666], ["C", 0.9999, 0.3386, 0.5664], ["Si", 0.1665, 0.6661, 0.5278], ["Si", 0.3349, 0.0005, 0.5276], ["Si", 0.1665, 0.1665, 0.5274], ["Si", 0.3338, 0.4997, 0.5283], ["Si", 0.5007, 0.8336, 0.5282], ["Si", 0.4999, 0.3334, 0.5272], ["Si", 0.6667, 0.6664, 0.5282], ["Si", 0.8342, 0.0004, 0.5277], ["Si", 0.6663, 0.1661, 0.527], ["Si", 0.8337, 0.4998, 0.527], ["Si", 0.0004, 0.8328, 0.5271], ["Si", 0.9997, 0.3349, 0.527], ["C", 0.1667, 0.5, 0.5142], ["C", 0.3333, 0.8333, 0.5142], ["C", 0.1667, 1.0, 0.5142], ["C", 0.3333, 0.3333, 0.5142], ["C", 0.5, 0.6667, 0.5142], ["C", 0.5, 0.1667, 0.5142], ["C", 0.6667, 0.5, 0.5142], ["C", 0.8333, 0.8333, 0.5142], ["C", 0.6667, 1.0, 0.5142], ["C", 0.8333, 0.3333, 0.5142], ["C", 0.0, 0.6667, 0.5142], ["C", 0.0, 0.1667, 0.5142], ["Si", 0.1667, 0.5, 0.4741], ["Si", 0.3333, 0.8333, 0.4741], ["Si", 0.1667, 1.0, 0.4741], ["Si", 0.3333, 0.3333, 0.4741], ["Si", 0.5, 0.6667, 0.4741], ["Si", 0.5, 0.1667, 0.4741], ["Si", 0.6667, 0.5, 0.4741], ["Si", 0.8333, 0.8333, 0.4741], ["Si", 0.6667, 1.0, 0.4741], ["Si", 0.8333, 0.3333, 0.4741], ["Si", 0.0, 0.6667, 0.4741], ["Si", 0.0, 0.1667, 0.4741], ["C", 0.1667, 0.6667, 0.4607], ["C", 0.3333, 0.0, 0.4607], ["C", 0.1667, 0.1667, 0.4607], ["C", 0.3333, 0.5, 0.4607], ["C", 0.5, 0.8333, 0.4607], ["C", 0.5, 0.3333, 0.4607], ["C", 0.6667, 0.6667, 0.4607], ["C", 0.8333, 0.0, 0.4607], ["C", 0.6667, 0.1667, 0.4607], ["C", 0.8333, 0.5, 0.4607], ["C", 0.0, 0.8333, 0.4607], ["C", 0.0, 0.3333, 0.4607], ["Si", 0.1667, 0.6667, 0.4207], ["Si", 0.3333, 0.0, 0.4207], ["Si", 0.1667, 0.1667, 0.4207], ["Si", 0.3333, 0.5, 0.4207], ["Si", 0.5, 0.8333, 0.4207], ["Si", 0.5, 0.3333, 0.4207], ["Si", 0.6667, 0.6667, 0.4207], ["Si", 0.8333, 0.0, 0.4207], ["Si", 0.6667, 0.1667, 0.4207], ["Si", 0.8333, 0.5, 0.4207], ["Si", 0.0, 0.8333, 0.4207], ["Si", 0.0, 0.3333, 0.4207], ["C", 1.0, 0.5, 0.4075], ["C", 0.1667, 0.8333, 0.4075], ["C", 0.0, 0.0, 0.4075], ["C", 0.1667, 0.3333, 0.4075], ["C", 0.3333, 0.6667, 0.4075], ["C", 0.3333, 0.1667, 0.4075], ["C", 0.5, 0.5, 0.4075], ["C", 0.6667, 0.8333, 0.4075], ["C", 0.5, 1.0, 0.4075], ["C", 0.6667, 0.3333, 0.4075], ["C", 0.8333, 0.6667, 0.4075], ["C", 0.8333, 0.1667, 0.4075], ["Si", 1.0, 0.5, 0.3674], ["Si", 0.1667, 0.8333, 0.3674], ["Si", 0.0, 0.0, 0.3674], ["Si", 0.1667, 0.3333, 0.3674], ["Si", 0.3333, 0.6667, 0.3674], ["Si", 0.3333, 0.1667, 0.3674], ["Si", 0.5, 0.5, 0.3674], ["Si", 0.6667, 0.8333, 0.3674], ["Si", 0.5, 1.0, 0.3674], ["Si", 0.6667, 0.3333, 0.3674], ["Si", 0.8333, 0.6667, 0.3674], ["Si", 0.8333, 0.1667, 0.3674], ["C", 0.1667, 0.6667, 0.354], ["C", 0.3333, 0.0, 0.354], ["C", 0.1667, 0.1667, 0.354], ["C", 0.3333, 0.5, 0.354], ["C", 0.5, 0.8333, 0.354], ["C", 0.5, 0.3333, 0.354], ["C", 0.6667, 0.6667, 0.354], ["C", 0.8333, 0.0, 0.354], ["C", 0.6667, 0.1667, 0.354], ["C", 0.8333, 0.5, 0.354], ["C", 0.0, 0.8333, 0.354], ["C", 0.0, 0.3333, 0.354], ["H", 0.1667, 0.6667, 0.3313], ["H", 0.3333, 0.0, 0.3313], ["H", 0.1667, 0.1667, 0.3313], ["H", 0.3333, 0.5, 0.3313], ["H", 0.5, 0.8333, 0.3313], ["H", 0.5, 0.3333, 0.3313], ["H", 0.6667, 0.6667, 0.3313], ["H", 0.8333, 0.0, 0.3313], ["H", 0.6667, 0.1667, 0.3313], ["H", 0.8333, 0.5, 0.3313], ["H", 0.0, 0.8333, 0.3313], ["H", 0.0, 0.3333, 0.3313], ["Si", 0.9987, 0.4984, 0.0012], ["Si", 0.1629, 0.8326, 0.9997], ["Si", 0.9981, 0.0058, 0.9984], ["Si", 0.1693, 0.3356, 0.0007], ["Si", 0.3268, 0.6659, 0.0016], ["Si", 0.3286, 0.1644, 0.0004], ["Si", 0.5002, 0.5002, 0.001], ["Si", 0.6553, 0.8253, 0.9994], ["Si", 0.4927, 0.9979, 0.9989], ["Si", 0.6667, 0.3328, 0.9998], ["Si", 0.8325, 0.6632, 0.9991], ["Si", 0.8311, 0.1633, 0.0003], ["C", 0.1616, 0.6664, 0.0142], ["C", 0.3296, 0.9998, 0.0133], ["C", 0.1649, 0.1666, 0.0138], ["C", 0.3338, 0.5016, 0.014], ["C", 0.496, 0.834, 0.0138], ["C", 0.4979, 0.3312, 0.0124], ["C", 0.6676, 0.6658, 0.0132], ["C", 0.8272, 0.9944, 0.0125], ["C", 0.6639, 0.1647, 0.0122], ["C", 0.8316, 0.4986, 0.014], ["C", 0.9966, 0.8351, 0.0115], ["C", 0.9993, 0.3313, 0.0132], ["Si", 0.1656, 0.6669, 0.0536], ["Si", 0.3327, 0.9998, 0.0532], ["Si", 0.1661, 0.1661, 0.0534], ["Si", 0.3335, 0.5003, 0.0536], ["Si", 0.4997, 0.8341, 0.0533], ["Si", 0.4996, 0.3328, 0.0531], ["Si", 0.6674, 0.667, 0.0532], ["Si", 0.832, 0.9981, 0.0529], ["Si", 0.666, 0.166, 0.0528], ["Si", 0.833, 0.4999, 0.0535], ["Si", 0.9991, 0.8338, 0.0525], ["Si", 0.9999, 0.3329, 0.0533], ["C", 0.1667, 0.5, 0.0666], ["C", 0.3333, 0.8333, 0.0666], ["C", 0.1667, 1.0, 0.0666], ["C", 0.3333, 0.3333, 0.0666], ["C", 0.5, 0.6667, 0.0666], ["C", 0.5, 0.1667, 0.0666], ["C", 0.6667, 0.5, 0.0666], ["C", 0.8333, 0.8333, 0.0666], ["C", 0.6667, 1.0, 0.0666], ["C", 0.8333, 0.3333, 0.0666], ["C", 0.0, 0.6667, 0.0666], ["C", 0.0, 0.1667, 0.0666], ["Si", 0.1667, 0.5, 0.1067], ["Si", 0.3333, 0.8333, 0.1067], ["Si", 0.1667, 1.0, 0.1067], ["Si", 0.3333, 0.3333, 0.1067], ["Si", 0.5, 0.6667, 0.1067], ["Si", 0.5, 0.1667, 0.1067], ["Si", 0.6667, 0.5, 0.1067], ["Si", 0.8333, 0.8333, 0.1067], ["Si", 0.6667, 1.0, 0.1067], ["Si", 0.8333, 0.3333, 0.1067], ["Si", 0.0, 0.6667, 0.1067], ["Si", 0.0, 0.1667, 0.1067], ["C", 0.1667, 0.6667, 0.1201], ["C", 0.3333, 0.0, 0.1201], ["C", 0.1667, 0.1667, 0.1201], ["C", 0.3333, 0.5, 0.1201], ["C", 0.5, 0.8333, 0.1201], ["C", 0.5, 0.3333, 0.1201], ["C", 0.6667, 0.6667, 0.1201], ["C", 0.8333, 0.0, 0.1201], ["C", 0.6667, 0.1667, 0.1201], ["C", 0.8333, 0.5, 0.1201], ["C", 0.0, 0.8333, 0.1201], ["C", 0.0, 0.3333, 0.1201], ["Si", 0.1667, 0.6667, 0.1601], ["Si", 0.3333, 0.0, 0.1601], ["Si", 0.1667, 0.1667, 0.1601], ["Si", 0.3333, 0.5, 0.1601], ["Si", 0.5, 0.8333, 0.1601], ["Si", 0.5, 0.3333, 0.1601], ["Si", 0.6667, 0.6667, 0.1601], ["Si", 0.8333, 0.0, 0.1601], ["Si", 0.6667, 0.1667, 0.1601], ["Si", 0.8333, 0.5, 0.1601], ["Si", 0.0, 0.8333, 0.1601], ["Si", 0.0, 0.3333, 0.1601], ["C", 1.0, 0.5, 0.1733], ["C", 0.1667, 0.8333, 0.1733], ["C", 0.0, 0.0, 0.1733], ["C", 0.1667, 0.3333, 0.1733], ["C", 0.3333, 0.6667, 0.1733], ["C", 0.3333, 0.1667, 0.1733], ["C", 0.5, 0.5, 0.1733], ["C", 0.6667, 0.8333, 0.1733], ["C", 0.5, 1.0, 0.1733], ["C", 0.6667, 0.3333, 0.1733], ["C", 0.8333, 0.6667, 0.1733], ["C", 0.8333, 0.1667, 0.1733], ["Si", 1.0, 0.5, 0.2135], ["Si", 0.1667, 0.8333, 0.2135], ["Si", 0.0, 0.0, 0.2135], ["Si", 0.1667, 0.3333, 0.2135], ["Si", 0.3333, 0.6667, 0.2135], ["Si", 0.3333, 0.1667, 0.2135], ["Si", 0.5, 0.5, 0.2135], ["Si", 0.6667, 0.8333, 0.2135], ["Si", 0.5, 1.0, 0.2135], ["Si", 0.6667, 0.3333, 0.2135], ["Si", 0.8333, 0.6667, 0.2135], ["Si", 0.8333, 0.1667, 0.2135], ["C", 0.1667, 0.6667, 0.2268], ["C", 0.3333, 0.0, 0.2268], ["C", 0.1667, 0.1667, 0.2268], ["C", 0.3333, 0.5, 0.2268], ["C", 0.5, 0.8333, 0.2268], ["C", 0.5, 0.3333, 0.2268], ["C", 0.6667, 0.6667, 0.2268], ["C", 0.8333, 0.0, 0.2268], ["C", 0.6667, 0.1667, 0.2268], ["C", 0.8333, 0.5, 0.2268], ["C", 0.0, 0.8333, 0.2268], ["C", 0.0, 0.3333, 0.2268], ["H", 0.1667, 0.6667, 0.2495], ["H", 0.3333, 0.0, 0.2495], ["H", 0.1667, 0.1667, 0.2495], ["H", 0.3333, 0.5, 0.2495], ["H", 0.5, 0.8333, 0.2495], ["H", 0.5, 0.3333, 0.2495], ["H", 0.6667, 0.6667, 0.2495], ["H", 0.8333, 0.0, 0.2495], ["H", 0.6667, 0.1667, 0.2495], ["H", 0.8333, 0.5, 0.2495], ["H", 0.0, 0.8333, 0.2495], ["H", 0.0, 0.3333, 0.2495], ["N", 0.9821, 0.5077, 0.6193], ["O", 0.2246, 0.7389, 0.8295], ["Ge", 0.6034, 0.3148, 0.8441], ["Ge", 0.7081, 0.8059, 0.7676], ["O", 0.5763, 0.1798, 0.8696], ["O", 0.4957, 0.0207, 0.7049], ["O", 0.7267, 0.3097, 0.7085], ["O", 0.3677, 0.7795, 0.7278], ["Ge", 0.2964, 0.4685, 0.9081], ["N", 0.882, 0.2919, 0.8658], ["O", 0.9956, 0.5633, 0.8642], ["O", 0.8247, 0.8148, 0.6685], ["B", 0.0346, 0.0398, 0.8574], ["O", 0.1981, 0.0006, 0.919], ["Ge", 0.7482, 0.936, 0.8303], ["O", 0.1568, 0.8356, 0.965], ["N", 0.0105, 0.9795, 0.6171], ["O", 0.3116, 0.6652, 0.9676], ["Ge", 0.2724, 0.6254, 0.6533], ["O", 0.9904, 0.4937, 0.9665], ["O", 0.1806, 0.6975, 0.674], ["O", 0.7516, 0.6691, 0.776], ["O", 0.1779, 0.848, 0.6146], ["O", 0.9987, 0.3867, 0.8197], ["O", 0.7197, 0.9695, 0.8746], ["Ge", 0.3334, 0.3227, 0.7017], ["N", 0.9556, 0.2156, 0.7056], ["Ge", 0.1821, 0.1887, 0.9477], ["O", 0.246, 0.2847, 0.9152], ["O", 0.5988, 0.6916, 0.705], ["O", 0.5109, 0.5126, 0.9661], ["B", 0.2701, 0.8574, 0.8128], ["O", 0.6817, 0.3433, 0.9649], ["N", 0.6082, 0.7848, 0.9633], ["O", 0.5108, 0.4733, 0.6171], ["O", 0.7278, 0.0024, 0.6826], ["N", 0.323, 0.8654, 0.7838], ["O", 0.3455, 0.83, 0.9189], ["Ge", 0.4517, 0.8051, 0.9465], ["Ge", 0.5457, 0.2075, 0.6972], ["N", 0.2894, 0.4685, 0.7129], ["B", 0.1154, 0.9415, 0.8948], ["O", 0.9368, 0.0201, 0.8366], ["O", 0.4586, 0.2796, 0.7173], ["B", 0.546, 0.6531, 0.9009], ["N", 0.536, 0.0145, 0.6202], ["Ge", 0.5177, 0.8429, 0.6333], ["N", 0.5489, 0.2373, 0.6599], ["Ge", 0.9991, 0.3496, 0.6354], ["O", 0.854, 0.46, 0.9148], ["B", 0.0351, 0.6116, 0.6789], ["Ge", 0.012, 0.4312, 0.7839], ["O", 0.3125, 0.1542, 0.9649], ["Ge", 0.3121, 0.4356, 0.7894], ["O", 0.8338, 0.6426, 0.964], ["B", 0.8646, 0.1408, 0.6787], ["O", 0.1818, 0.128, 0.8516], ["O", 0.1892, 0.3384, 0.9663], ["Ge", 0.2205, 0.9334, 0.7632], ["Ge", 0.1837, 0.0012, 0.6305], ["O", 0.6646, 0.3247, 0.6134], ["O", 0.0857, 0.1218, 0.7539], ["Ge", 0.2703, 0.1392, 0.8196], ["N", 0.7993, 0.9366, 0.7368], ["Ge", 0.4383, 0.6474, 0.723], ["Ge", 0.3473, 0.7197, 0.7712], ["Ge", 0.1629, 0.9799, 0.6997], ["O", 0.9475, 0.7199, 0.8247], ["B", 0.5337, 0.6364, 0.9533], ["N", 0.9359, 0.6455, 0.6619], ["O", 0.1258, 0.323, 0.6137], ["Ge", 0.4578, 0.3173, 0.6392], ["B", 0.378, 0.9138, 0.7179], ["N", 0.0015, 0.9722, 0.8849], ["B", 0.8844, 0.3552, 0.8374], ["O", 0.1457, 0.8528, 0.8785], ["O", 0.9425, 0.5448, 0.775], ["O", 0.8379, 0.044, 0.9236], ["N", 0.9796, 0.4861, 0.6966], ["N", 0.4672, 0.9778, 0.9624], ["O", 0.4144, 0.5009, 0.8189], ["Ge", 0.9411, 0.1388, 0.7413], ["N", 0.0009, 0.0462, 0.9615], ["O", 0.3908, 0.3771, 0.667], ["Ge", 0.536, 0.5775, 0.8481], ["O", 0.857, 0.6534, 0.6147], ["O", 0.6783, 0.0565, 0.8297], ["Ge", 0.9156, 0.6845, 0.7883], ["N", 0.3293, 0.1693, 0.6165], ["N", 0.6947, 0.7244, 0.8973], ["N", 0.1548, 0.4337, 0.6608], ["O", 0.0358, 0.8368, 0.7685], ["O", 0.9346, 0.2738, 0.7628], ["O", 0.3258, 0.343, 0.7596], ["Ge", 0.0789, 0.7334, 0.85], ["B", 0.9236, 0.5983, 0.6316], ["Ge", 0.6652, 0.1932, 0.6373], ["O", 0.2325, 0.955, 0.8219], ["O", 0.1332, 0.4716, 0.9061], ["N", 0.6858, 0.8532, 0.6197], ["O", 0.9454, 0.1116, 0.6575], ["B", 0.8393, 0.3529, 0.6906], ["O", 0.8372, 0.198, 0.6143], ["B", 0.9162, 0.7546, 0.6756], ["O", 0.1923, 0.2406, 0.7999], ["Ge", 0.9711, 0.4403, 0.8913], ["Ge", 0.709, 0.1251, 0.8649], ["N", 0.4545, 0.6282, 0.9269], ["Ge", 0.7434, 0.8696, 0.7013], ["Ge", 0.8167, 0.9089, 0.899], ["O", 0.6419, 0.747, 0.8322], ["O", 0.4573, 0.2443, 0.8206], ["O", 0.6327, 0.485, 0.8531], ["N", 0.5007, 0.6917, 0.7612], ["Ge", 0.101, 0.4053, 0.6979], ["O", 0.1739, 0.1493, 0.7013], ["O", 0.2774, 0.1081, 0.7769], ["Ge", 0.8403, 0.4895, 0.9507], ["N", 0.3511, 0.6897, 0.6181], ["O", 0.7617, 0.9413, 0.792], ["O", 0.8328, 0.1471, 0.9657], ["B", 0.8876, 0.0753, 0.9505], ["O", 0.7655, 0.3564, 0.826], ["Ge", 0.8586, 0.9483, 0.6381], ["B", 0.2136, 0.2008, 0.7695], ["N", 0.2139, 0.5321, 0.7785], ["O", 0.9894, 0.8205, 0.7004], ["N", 0.4368, 0.5601, 0.8799], ["O", 0.4504, 0.7594, 0.6672], ["N", 0.2593, 0.9359, 0.726], ["N", 0.8306, 0.2628, 0.6644], ["Ge", 0.3001, 0.9379, 0.9413], ["O", 0.2239, 0.9837, 0.6654]]}, "definitions": "The barrier for holes is the channel's valence edge less the insulator's, and that for electrons is the insulator's conduction edge less the channel's. By our own rule, the glass's valence edge passes over one filled level for every 20 anions, which in oxides usually puts it 0.2 to 0.7 eV under the highest, and with nitrogen can put it further. Its conduction edge passes over up to as many empty levels that are spread over fewer than ten atoms.", "run_times": ["r²SCAN and HSE06 on the channel's crystal (8 atoms): 8 s on 16 vCPUs (Intel Xeon).", "melt, quench and vibrations of the glass with PET-MAD, 6 runs (123 atoms): 2,557 to 3,940 s each on 4 vCPUs (AMD EPYC).", "r²SCAN relaxation of the glass in the DFT code, 6 runs (123 atoms): 211 to 598 s each on 16 vCPUs (Intel Xeon).", "levels of the glass in the DFT code, once with HSE06 and twice with dielectric-dependent PBE0, 6 runs (123 atoms): 546 to 910 s each on 16 vCPUs (Intel Xeon).", "melt and quench of the insulator on the channel with PET-MAD, 10 runs (301 atoms): 1,029 to 2,739 s each on 16 vCPUs (AMD EPYC, Intel Xeon).", "r²SCAN relaxation of the stack in the DFT code, 10 runs (397 atoms): 210 to 754 s each on 16 vCPUs (Intel Xeon)."]}